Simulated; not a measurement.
{"formula": "SiC", "space_group": "P6_3mc", "property": "surface energy and band edges", "of": {"face": "(1 0 -1 0)", "termination": "SiC, with SiC at 0.89 Å beneath it as cut"}, "method": {"name": "r²SCAN on a slab, with HSE06 for the band edges that are marked so", "program": "our DFT code", "known_error": "In our tests on ten faces, ionisation energies were on average 0.4 eV off in HSE06 and 0.8 in r²SCAN, and up to 1.1 and 1.7 too low (MgO), and seven faces' affinities 0.3 and 0.4 eV off on average, and up to 0.9 and 1.2; the surface energy is untested."}, "notes": ["The band edges are the crystal's own, and leave out the face's states in the gap.", "The cut breaks 12.9 Si–C (1.88 Å) bonds per nm², for the two new faces together.", "The slab is bare and stoichiometric. A learned potential (PET-OMat) chose its cut and starting positions, from which r²SCAN relaxed it, with its middle held. A reconstruction may have been missed.", "The remaining notes are on the crystal's structure and ground state.", "The gap in r²SCAN is typically 20 to 30% too narrow, by our tests."], "caution": "The crystal's structure or ground state is in some doubt; see the notes after the results.", "values": {"surface_energy_J_per_m2": 2.61, "ionisation_energy_eV": 5.81, "electron_affinity_eV": 3.16, "ionisation_energy_hse06_eV": 6.13, "electron_affinity_hse06_eV": 2.97, "gap_at_face_eV": 1.85, "empty_surface_states_below_conduction_bottom_eV": 0.8, "tensile_surface_stress_averaged_over_directions_N_per_m": -2.1, "outer_atoms_move_out_from_slab_middle_A": {"Si": -0.25, "C": -0.09}}, "measured": ["Measured on SiC (4H, P63mc): electron affinity 3.1 eV.", "Measured on SiC (6H, P63mc): electron affinity 3.8 eV.", "Measured on SiC (4H, P63mc): electron affinity 3.2 eV.", "Measured on SiC (cubic, F-43m): ionisation energy 7 eV (photoemission threshold).", "Measured on SiC (hexagonal, P63mc): mean surface energy 3 J/m².", "Measured on SiC (phase not stated): mean surface energy 2.8 J/m² (ceramic)."], "structure": {"cell": {"a": 3.075, "c": 5.048}, "sites": [["Si", "2b", "1/3", "2/3", 0], ["C", "2b", "1/3", "2/3", 0.3758]], "relaxed_in": "r²SCAN", "starting_structure": "a measured one from the Crystallography Open Database", "slab": {"atoms": 32, "thickness_A": 21.3, "surface_cell": {"a": 3.08, "b": 5.05, "gamma": 90.0}}}, "ground_state": {"method": "r²SCAN", "program": "our DFT code", "energy_above_hull_meV_per_atom": 0, "magnetic_order": "none"}, "notes_on_the_results": {"notes": ["The remaining notes are on the crystal's structure and ground state.", "Another structure of this formula is level with the crystal within the error of its estimate. The estimate rests on a stored DFT result in VASP's r²SCAN, shifted by a fit to the scale of our DFT code's r²SCAN. Only the shift depends on a structure that a learned potential relaxed."]}, "run_times": {"this_property": ["The learned potential PET-OMat, first guess at the structure, which DFT may not use (4 atoms): 9 s on 4 vCPUs (Intel Xeon).", "The learned potential PET-OMat, screening and relaxations of candidate slabs, 4 runs (at most 128 atoms): from 35 s (1 face) to 4.1 min (12 faces) on 16 vCPUs (AMD EPYC), summing to 6.3 min.", "Our DFT code, r²SCAN relaxation in a fixed cell (24 atoms, 24 k-points, cell with vacuum, 5 steps): 17 s on 4 vCPUs (AMD EPYC 9R45).", "Our DFT code, r²SCAN relaxation in a fixed cell, 6 runs (cell with vacuum): from 11 s (28 atoms, 16 k-points, 5 steps) to 43 s (40 atoms, 84 k-points, 5 steps) on 16 vCPUs (AMD EPYC), summing to 2.1 min.", "Our DFT code, r²SCAN single point, 14 runs: from 4 s (4 atoms, 245 k-points) to 43 s (4 atoms, 5,040 k-points) on 4 vCPUs, summing to 3.8 min.", "Our DFT code, r²SCAN single point, 5 runs (cell with vacuum): from 9 s (28 atoms, 28 k-points) to 85 s (40 atoms, 180 k-points) on 16 vCPUs (AMD EPYC), summing to 3.8 min.", "Our DFT code, r²SCAN single point with band energies, 2 runs (cell with vacuum): 16 s (32 atoms, 28 k-points, bands at 37 k-points) and 25 s (44 atoms, 16 k-points, bands at 28 k-points) on 16 vCPUs (AMD EPYC).", "Our DFT code, r²SCAN single point with band energies, 2 runs (4 atoms, bands at 1 k-point): 4 s (320 k-points) and 4 s (196 k-points) on 4 vCPUs (Intel Xeon).", "Our DFT code, HSE06 single point with band energies (4 atoms, 320 k-points, bands at 1 k-point): 10 s on 16 vCPUs (Intel Xeon).", "Our DFT code, HSE06 single point, 3 runs (cell with vacuum): from 30 s (24 atoms, 12 k-points) to 5.3 min (28 atoms, 28 k-points) on 16 vCPUs (AMD EPYC), summing to 6.8 min.", "Together these used 5.6 vCPU-hours.", "These runs were for 4 cuts of its faces together."]}}